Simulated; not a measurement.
{"film": "amorphous Ga–Zn oxide (Ga:Zn = 2:1)", "defect": "one added F", "series": "Added F atoms in amorphous Ga–Zn oxide (Ga:Zn = 2:1), from site to site", "method": "Plane-wave PAW DFT in our DFT code, at the one k-point (¼, ¼, ¼) and at the film's own fixed lattice. r²SCAN found the structures, with the middle of a smooth cutoff at 330 eV in the searches and then at 540 eV. HSE06, DD-PBE0 and HISS are single points at those structures, at 510 eV. DD-PBE0 has 1/ε∞ = 0.313 of exact exchange, by the film's calculated ε∞, and HISS is a double range-separated hybrid. An even number of electrons was relaxed without spin, and then tested for a lower magnetic state in r²SCAN, but not in the hybrids. \"HSE06, relaxed\" is no single point, but has each structure converged again in HSE06. At each charge DFT relaxed starting structures about the site. Where a first round of those gave a form of the wanted sort, with an even number of electrons, a learned potential proposed more. The lowest form of that sort was taken, which needn't be the lowest in the cell. Where hops were searched, it then settled, step by step, into any lower minimum that it reaches with its charge kept, either over less than 0.2 eV or, if that minimum is no hop away, by a way no higher than its lowest hop. The film wasn't annealed about it. Only the ion F⁻ was searched, between the film's atoms or in the place of an O that it pushes out. The first starts lay within about 3.5 Å of the chosen O, and were followed wherever they relaxed to. A formation energy has the Fermi level at the same method's conduction edge, counts F from ½F₂ at rest, and has Kumagai and Oba's correction for a charge's images. The edges are from a 2×2×2 mesh through Γ. Electrons that spread over more than a quarter of the atoms are the band's, and give no value. Atoms' charges and spins, lengths and harmonic wavenumbers are r²SCAN's, the last with all but the defect's own atoms held. A free energy adds the ideal gases, those atoms' modes and an O₂'s spin states, less the chosen O's three modes for each O of the film that those atoms include or replace, and no other change in the film's vibrations or edges. To see whether the glass itself had relaxed, each of r²SCAN's forms was undone and relaxed, which can miss a gain. A form one hop away wasn't, and may include one. It's the end of a hop that was recorded, and others may end lower. In, Ga and Zn count as bonded to O, F or N within 2.65, 2.35 and 2.5 Å, and to Cl within 0.35 more. Two anions are bonded within 2.1 Å, or 2.3 with Cl. A metal's count of O leaves out an added O₂. Its bond to O is broken or made if it passes that length by 0.15 Å on both sides. Coordinates are in Å from the middle of the defect's anions, or from the O that has most of a lone hole, as are a form's distances to the chosen site and to other forms. The film's change leaves out any atom that is added or taken out, with its bonds.", "film's_making": "The film is modelled by 8 cubic, periodic and stoichiometric cells of 168 atoms, with no surface and no hydrogen of their own. A learned potential cooled each from a melt, at 10 K/ps from 1,900 to 700 K, at no pressure. r²SCAN relaxed the cells to zero pressure, though a cube keeps a shear stress of about 1 GPa, and aged them: it put a vacancy (neutral, and +2) or a proton at each O, or a hydride beside each metal atom, relaxed, undid that and relaxed again, and kept any form that was over 0.04 eV lower with no O–O or metal–metal bond. A wider search can still find lower ones. A sputtered or ALD film isn't made so, and its structure may differ.", "known_errors": "At 30 sites of ten such defects in three compositions, r²SCAN's search was repeated with up to twice the starts and other random shakes. Of their 55 forms, 51 kept their energy within 0.05 eV. The other four differed by 0.3 to 0.5 eV (20 to 35% of r²SCAN's mean gap), two each way, so a search can miss a lower form. In cells four times as large, relaxed again in r²SCAN at the lower cutoff and with no new search, 55 formation energies moved by 0.13 eV, and 39 levels by 0.12 (root mean squares; both about 9% of that gap). Those of charged added O, of two holes and of two trapped electrons moved by up to 0.5. At the same structures, 16 r²SCAN levels differed in VASP by 0.04 eV, and 47 formation energies by 0.08 (root mean squares; 3 and 6% of that gap).", "lab_check": "No energy or level of this defect in an amorphous film was compared with a measurement, so those and their trends with composition are unchecked. In crystals, the enthalpies of making ZnF₂ and GaF₃ from their metals' oxides and F₂, with O₂ given off, were compared with measured ones, at 298 K and with r²SCAN's harmonic modes. HSE06's were 2.5% off (0.05 eV for each F; a root mean square), within our bar of 0.2 eV, r²SCAN's and DD-PBE0's 3%, and HISS's 6%. HSE06's gap of amorphous InGaZnO₄ is 21% under measured ones, and DD-PBE0's and HISS's are 8 to 9% over.", "cell": {"atoms": "Ga48 Zn24 O96", "side_Å": 12.77, "film's_density_g/cm³": 5.08}, "site": "cell 2, site 149, an O that was chosen at random, apart from its cell's others", "cell's_gap_eV": {"r²SCAN": 1.55, "HSE06": 2.74, "DD-PBE0": 4.08, "HISS": 3.7, "HSE06, relaxed": 2.79}, "calculated_static_permittivity_in_the_correction": 10.4, "charges": [{"charge": "−1", "starting_structures": "45", "it_is": "a fluoride ion", "its_anions": [{"atom": "F", "its_metals_(and_how_many_O_each_has)": "Zn at 2.05 Å (3 O), Zn at 2.09 Å (4 O), Zn at 2.29 Å (4 O), Zn at 2.33 Å (4 O)", "Bader_charge_e": -0.81}], "from_the_chosen_site_Å": 5.57, "film's_change": {"furthest_move": "Ga by 0.61 Å", "move_over_0.5_Å": "1 Ga and 1 O", "bonds_broken": "1 Ga–O", "bonds_made": "3 Ga–O"}, "atoms_within_3.5_Å_xyz": "F 0.00 0.00 0.00; Zn 1.09 -1.27 -1.20; Zn 0.20 0.57 2.00; Zn -1.84 -0.33 -1.32; Zn 1.42 1.59 -0.94; O 1.54 1.81 1.14; O -0.51 -1.52 -2.11; O -2.61 0.75 0.17; O 2.38 0.07 -1.64; O -0.30 -0.91 2.95; O 0.06 2.16 -2.24; O 2.09 -2.51 -0.15; Ga -2.34 2.25 1.14; O -0.97 3.29 0.28", "its_own_atoms'_wavenumbers_cm⁻¹": [366, 255, 164], "formation_energy_eV": {"r²SCAN": -3.78, "HSE06": -3.76, "DD-PBE0": -4.36, "HISS": -4.27, "HSE06, relaxed": -3.79}, "of_which_the_images'_correction_in_r²SCAN_eV": 0.11, "to_add_for_a_free_energy_eV": {"against": "1 bar of F₂", "100 °C": 0.32}}], "notes": ["At charge −1, this is the form into which it settled while its hops were searched, 0.03 eV under the first search's lowest in r²SCAN.", "At charge −1, the film doesn't go back once the defect is undone, but in r²SCAN stays 0.06 eV over where it began."], "note_on_the_runs": "A run of rough relaxations has up to four, with the time of all and the steps of the longest.", "run_times": ["rough r²SCAN relaxations of a search, in our DFT code, 15 runs (168 to 169 atoms): 57 to 1,750 s each on 4 vCPUs (AMD EPYC, AMD EPYC 9755, Intel Xeon).", "relaxations with a learned potential, and not DFT (169 atoms): 6 s on one shared H100.", "r²SCAN relaxation and single point, in our DFT code, 4 runs (168 to 169 atoms): 152 to 281 s each on 8 vCPUs (AMD EPYC, AMD EPYC 9755).", "single points in HSE06, DD-PBE0, HISS, with the search for lower states, in our DFT code, 2 runs (169 atoms): 38 to 52 s each on one H100.", "HSE06 relaxation and single point, in our DFT code, 2 runs (169 atoms): 21 to 32 s each on one H100.", "r²SCAN force constants by finite differences, in our DFT code, 3 runs (168 to 169 atoms): 210 to 259 s each on 8 vCPUs (AMD EPYC, AMD EPYC 9755, Intel Xeon).", "the molecule F₂ in each method, with its modes, in our DFT code (2 atoms): 292 s on 8 vCPUs (AMD EPYC).", "single points in HSE06, DD-PBE0, HISS, with the search for lower states, in our DFT code (168 atoms): 1,977 s on 16 vCPUs (Intel Xeon).", "HSE06 relaxation and single point, in our DFT code (168 atoms): 327 s on 16 vCPUs (AMD EPYC).", "single points in r²SCAN, HSE06, DD-PBE0, HISS, with the search for lower states, in our DFT code (168 atoms): 2,506 s on 32 vCPUs (AMD EPYC).", "single points in HSE06, with the search for lower states, in our DFT code (168 atoms): 42 s on one H100."]}